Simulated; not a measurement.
{"formula": "Mg3AgZn2", "space_group": "Cmmm", "property": "optical response and colour of a metal", "method": {"name": "r²SCAN", "program": "dft", "known_error": "In our tests on 21 metals, its reflectance near 633 nm missed the measured one by 4 percentage points in the median, but by 19 to 28 in copper, TiN and AuAl₂, and in an earlier test by 38 in VN."}, "notes": ["The spectrum is that of independent particles, without local fields or spin–orbit coupling. The free electrons' damping isn't calculated, but taken as 0.1 eV. The transitions between bands are smeared by 0.1 eV, and their lifetimes, which would smooth peaks and dips, are left out.", "A reflectance is a flat surface's at normal incidence, and the colour is that of its mirror reflection in daylight. They and ε are means over polarisations. The film is free-standing and has that mean ε, and the sunlight is AM1.5G. The sphere is far smaller than the wavelength, and a value for a range is a mean over photon energy.", "The lowest plasmon is taken as the first energy at which ε₁ rises through zero with an ε₂ under 2, or under 5 if that zero is sharp. The strongest peak of energy loss can lie far higher. Over 8 eV ε₁ often grazes zero, so the plasmon can be many eV wide, and another zero could have counted. Its energy hasn't been tested against measurement."], "structure": {"cell": {"a": 4.664, "b": 13.952, "c": 3.238}, "sites": [["Mg", "2a", 0, 0, 0], ["Mg", "4i", 0, 0.3322, 0], ["Ag", "2c", 0.5, 0, 0.5], ["Zn", "4j", 0, 0.1664, 0.5]], "relaxed_in": "r²SCAN", "starting_structure": "a calculated one from the Alexandria database"}, "values": {"unscreened_plasma_energy_of_free_electrons_eV": 7.81, "least_unscreened_plasma_energy_over_polarisations_eV": 7.7, "polarisation_of_plasmon_and_onset": "none, as they are those of the mean ε", "lowest_plasmon_eV": 10.89, "interband_onset_eV": null, "reflectance_percent": {"450 nm": 83, "550 nm": 84, "633 nm": 87, "650 nm": 87}, "permittivity_at_633_nm": {"ε1": -31, "ε2": 14}, "interband_ε2": {"0.5 eV": 65, "0.75 eV": 49, "1 eV": 58, "1.25 eV": 55, "1.5 eV": 33, "2 eV": 13, "3 eV": 5.7, "5 eV": 1.6}, "plasmonic_quality_−ε1/ε2_at_633_nm": 2.2, "colour_CIELAB": {"L*": 94, "a*": 1, "b*": 2, "C*": 2}, "sunlight_absorbed_by_an_opaque_piece_percent": 15, "daylight_through_a_10_nm_film_percent": 21, "width_of_hyperbolic_range_eV": 0.0, "absorption_of_a_small_sphere_in_water_um2_per_um3": {"400 to 700 nm": 8.0, "700 to 1350 nm": 1.6}, "mean_interband_ε2_from_800_to_2500_nm": 52}, "ground_state": {"method": "r²SCAN", "program": "dft", "energy_above_hull_meV_per_atom": 44, "magnetic_order": "none"}, "notes_on_the_results": {"notes": ["The free electrons' plasma energy is 7.81 eV (7.8 along a, 7.7 along b and 7.9 along c). With the transitions between bands, the lowest plasmon lies at 10.89 eV, where the mean ε₁ rises through zero and ε₂, with the free electrons' part, is 0.72.", "The mean ε₂ of the transitions between bands is already over 1 at 0.3 eV, the lowest energy that is looked at, so no onset is given. A clear window, in which it stays under 1 just above the plasmon, is looked for only where the plasmon lies under 5 eV.", "The absorption of a small sphere of it in water has no strong, clear peak between 0.5 and 5 eV, but rises to 230 μm² per μm³ by 5 eV. The sphere's plasmon needs ε₁ near −3.5 and a small ε₂."]}, "run_times": {"this_property": ["r²SCAN single point with independent-particle optics (6 atoms, 560 k-points, 140-point k-mesh for the optics, 71 bands, k·p interpolation between the k-points): 39 s on 4 vCPUs (AMD EPYC)."]}}